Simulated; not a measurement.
{"material": "amorphous La₅₃Si₂₆Al₂₁ oxide", "family": "amorphous high-κ oxides", "design": {"base": "La", "second": "Si", "second_percent": 26, "third": "Al", "third_percent": 21, "fourth": null, "fourth_percent": 0, "nitrogen": 0}, "nominal_atomic_percent": {"Al": 7.98, "La": 20.15, "O": 61.98, "Si": 9.89}, "method": "One cell of this glass, which learned potentials quenched from the melt and DFT then relaxed. One cell's values scatter about the glass's. Springs kept the hot anions from pairing. So fast a quench leaves more disorder than a real glass has, and the composition may really crystallise or unmix. VASP then calculated the cells in r²SCAN+rVV10 at one k-point, without spin. A learned potential proposes how the ions follow a strain or a field, and directions in which it slides are pinned. That can leave one cell's modulus a fifth too high. The moduli are Voigt's averages, an upper bound. Neighbours are counted within 1.32 times the cation's usual distance to its three nearest anions, and their means are over the cations. The mean bond length averages each kind of bond's median. The formation energy is from the elements' crystals and molecules, with no correction. The electrons' responses are plain r²SCAN's. The spectrum is of independent electrons on a finer mesh, with the empty bands raised by HSE06's shift. Tauc's line is fitted where α is 30,000 to 200,000 per cm, and no gap is given where it ends well below the cells' lowest transitions. The index is at 633 nm, from ε∞ in a finite field, with that spectrum's dispersion.", "check_against_measurements": {"summary": "Against measurements on dense films and bulk glasses of oxides and oxynitrides, this method's mean error, and its root-mean-square error in a change, were: density 1% low and 5% (45 cases); Young's modulus 18% low and 21% (29 cases); index 1% high and 3% (34 cases); dielectric constant κ 3% low and 37% (76 cases); Tauc gap 13% low and 23% (31 cases, and 1 with no value). Over amorphous materials of all sorts, they were 1% high and 2% for 50 bond lengths, and 1% high and 13% for 53 coordination numbers. No formation energy or thermal conductivity was compared.", "properties": {"density": {"bar": "met", "least_change_taken_as_resolved": "12%"}, "Young's modulus": {"bar": "missed, with an error in a change of 21% (23% among films), against a bar of 11% and 64% for predicting no change", "least_change_taken_as_resolved": "26%"}, "refractive index": {"bar": "missed, with an error in a change of 4.1% among films, against a bar of 3.5% and 19% for predicting no change", "least_change_taken_as_resolved": "7%"}, "dielectric constant κ": {"bar": "missed, with an error in a change of 37% (45% among films), against a bar of 15% and 90% for predicting no change", "least_change_taken_as_resolved": "57%"}, "Tauc gap": {"bar": "missed, with an error in a change of 23%, against a bar of 9% and 39% for predicting no change", "least_change_taken_as_resolved": "26%"}, "mean bond length": {"bar": "missed, with an error in a change of 2.7% among films, against a bar of 2% and 22% for predicting no change", "least_change_taken_as_resolved": "4%"}, "mean coordination number": {"bar": "missed, with an error in a change of 13% (15% among films), against a bar of 10% and 69% for predicting no change", "least_change_taken_as_resolved": "17%"}}}, "atoms_in_the_cell": {"Al": 8, "La": 20, "O": 62, "Si": 10}, "density_g_per_cm3": 4.891, "youngs_modulus_gpa": 94.699, "mean_coordination": 5.605, "mean_bond_length_angstrom": 2.235, "formation_energy_ev_per_atom": -3.496, "static_dielectric_constant": 16.006, "refractive_index": 1.858, "tauc_gap_ev": 5.755, "bulk_modulus_gpa": 89.345, "shear_modulus_gpa": 35.78, "electronic_dielectric_constant": 3.374, "hse06_gap_between_levels_at_gamma_ev": 5.047, "failures": [], "structure_from_the_learned_potential": {"cubic_cell_side_angstrom": 11.34, "positions_angstrom": {"Al": [[10.256, 6.158, 3.311], [9.262, 3.457, 1.856], [8.036, 8.171, 4.805], [3.951, 4.233, 6.685], [11.001, 1.291, 3.314], [6.266, 1.976, 1.87], [2.616, 1.037, 2.714], [7.879, 0.936, 4.248]], "La": [[7.981, 0.766, 10.496], [6.835, 2.324, 6.949], [0.722, 9.535, 1.42], [1.968, 1.375, 6.282], [1.625, 9.902, 9.209], [6.127, 6.327, 7.727], [6.919, 5.347, 0.325], [10.292, 3.783, 5.545], [1.648, 5.006, 8.859], [9.089, 4.268, 8.93], [7.181, 4.817, 4.244], [2.596, 6.606, 4.63], [7.674, 9.851, 7.416], [3.044, 4.432, 0.992], [0.741, 1.853, 11.331], [4.74, 2.554, 9.734], [4.4, 10.631, 0.363], [10.816, 7.32, 6.602], [5.144, 10.291, 4.36], [8.069, 9.509, 1.664]], "O": [[2.566, 2.228, 1.443], [4.926, 3.633, 5.286], [5.747, 1.305, 0.329], [6.225, 6.358, 2.516], [3.761, 5.966, 6.569], [7.376, 5.59, 9.466], [3.847, 6.896, 1.525], [2.459, 3.159, 10.033], [5.18, 9.978, 6.852], [9.627, 8.137, 8.49], [7.396, 2.716, 9.206], [1.548, 8.365, 6.06], [5.221, 3.073, 2.783], [10.239, 2.067, 9.77], [2.789, 10.637, 5.287], [7.242, 9.338, 3.86], [9.36, 9.232, 5.519], [3.818, 10.77, 9.131], [10.447, 6.337, 10.33], [9.802, 2.266, 7.244], [10.47, 2.247, 1.96], [10.849, 6.521, 1.682], [1.788, 8.784, 3.52], [0.111, 6.0, 4.586], [0.251, 10.42, 5.072], [9.445, 4.556, 0.45], [2.801, 8.733, 11.242], [8.833, 6.836, 4.073], [0.5, 0.611, 8.16], [4.253, 1.205, 7.23], [3.187, 4.559, 3.508], [3.798, 11.14, 2.487], [2.343, 3.6, 6.917], [9.58, 0.26, 3.987], [7.233, 7.667, 6.225], [3.198, 1.94, 4.157], [5.462, 8.961, 1.856], [0.691, 4.598, 0.137], [5.121, 3.989, 7.945], [7.682, 7.677, 0.092], [6.734, 8.338, 8.88], [11.16, 8.915, 10.646], [0.263, 2.144, 4.701], [5.169, 7.597, 10.707], [5.027, 4.196, 11.281], [9.224, 0.004, 8.5], [0.769, 7.521, 8.689], [7.595, 3.102, 1.563], [4.534, 7.788, 4.001], [0.966, 0.347, 2.623], [8.078, 2.637, 4.63], [7.127, 0.273, 5.667], [1.632, 11.091, 11.146], [6.263, 0.314, 8.556], [6.619, 9.969, 10.932], [6.835, 0.634, 2.868], [9.47, 4.551, 3.215], [2.95, 6.163, 10.498], [10.927, 5.12, 7.488], [10.23, 9.241, 3.024], [9.3, 11.056, 0.669], [7.825, 4.625, 6.533]], "Si": [[10.162, 10.083, 4.38], [10.761, 5.543, 0.387], [1.662, 9.553, 4.936], [4.087, 3.28, 3.914], [3.649, 7.372, 11.264], [4.833, 11.156, 7.894], [6.62, 8.406, 10.464], [10.316, 1.193, 8.366], [5.097, 7.532, 2.508], [10.74, 7.781, 9.593]]}}, "structure_relaxed_by_dft": {"cubic_cell_side_angstrom": 11.315, "positions_angstrom": {"Al": [[10.258, 6.162, 3.299], [9.247, 3.453, 1.847], [8.01, 8.139, 4.786], [3.896, 4.189, 6.695], [10.975, 1.277, 3.279], [6.238, 1.993, 1.873], [2.615, 1.033, 2.698], [7.869, 0.937, 4.233]], "La": [[7.954, 0.782, 10.461], [6.816, 2.319, 6.933], [0.789, 9.491, 1.443], [1.945, 1.326, 6.248], [1.631, 9.879, 9.212], [6.105, 6.293, 7.72], [6.899, 5.319, 0.326], [10.347, 3.785, 5.511], [1.693, 5.058, 8.77], [9.088, 4.264, 8.894], [7.187, 4.803, 4.242], [2.593, 6.577, 4.688], [7.655, 9.828, 7.39], [3.016, 4.434, 0.99], [0.748, 1.875, 11.283], [4.689, 2.53, 9.725], [4.409, 10.598, 0.365], [10.756, 7.323, 6.581], [5.137, 10.271, 4.341], [8.08, 9.478, 1.651]], "O": [[2.59, 2.216, 1.421], [4.883, 3.72, 5.267], [5.728, 1.307, 0.33], [6.24, 6.327, 2.517], [3.577, 5.917, 6.747], [7.356, 5.577, 9.447], [3.85, 6.855, 1.529], [2.43, 3.18, 9.985], [5.16, 9.942, 6.82], [9.587, 8.13, 8.475], [7.385, 2.722, 9.175], [1.531, 8.352, 6.085], [5.206, 3.111, 2.777], [10.22, 2.068, 9.743], [2.798, 10.599, 5.271], [7.24, 9.314, 3.839], [9.327, 9.217, 5.507], [3.811, 10.788, 9.106], [10.446, 6.306, 10.283], [9.838, 2.275, 7.213], [10.464, 2.252, 1.934], [10.814, 6.544, 1.663], [1.796, 8.722, 3.536], [0.143, 6.011, 4.574], [0.254, 10.397, 5.061], [9.41, 4.554, 0.438], [2.796, 8.721, 11.253], [8.841, 6.808, 4.093], [0.506, 0.569, 8.154], [4.262, 1.207, 7.159], [3.109, 4.552, 3.494], [3.768, 11.085, 2.477], [2.292, 3.529, 6.867], [9.556, 0.252, 3.956], [7.205, 7.615, 6.195], [3.213, 1.928, 4.146], [5.448, 8.924, 1.86], [0.69, 4.582, 0.184], [5.082, 3.948, 7.936], [7.688, 7.648, 0.088], [6.716, 8.306, 8.845], [11.11, 8.895, 10.664], [0.276, 2.119, 4.669], [5.161, 7.6, 10.684], [5.001, 4.183, 11.246], [9.187, 0.014, 8.456], [0.763, 7.544, 8.67], [7.574, 3.112, 1.577], [4.538, 7.719, 4.025], [0.974, 0.329, 2.623], [8.087, 2.638, 4.608], [7.125, 0.273, 5.657], [1.655, 11.075, 11.132], [6.259, 0.314, 8.519], [6.634, 9.951, 10.896], [6.782, 0.646, 2.883], [9.484, 4.55, 3.201], [2.938, 6.17, 10.467], [10.906, 5.138, 7.451], [10.23, 9.202, 3.013], [9.23, 11.086, 0.699], [7.783, 4.622, 6.54]], "Si": [[10.139, 10.058, 4.364], [10.732, 5.535, 0.385], [1.661, 9.516, 4.942], [4.056, 3.301, 3.897], [3.651, 7.359, 11.253], [4.826, 11.137, 7.853], [6.624, 8.382, 10.434], [10.303, 1.184, 8.338], [5.095, 7.491, 2.52], [10.706, 7.778, 9.582]]}}, "run_times": ["melt and quench on the learned potential PET-MAD-S 1.6 (with VASP's single points, to correct its pressure), 6 runs (97 to 100 atoms): 5,161 to 6,052 s each on 4 vCPUs (AMD EPYC).", "r²SCAN+rVV10 relaxation in VASP, 6 runs (97 to 100 atoms): 494 to 1,225 s each on 16 vCPUs (AMD EPYC).", "r²SCAN response to a field in VASP, 4 runs (100 atoms): 1,219 to 2,667 s each on 16 vCPUs (AMD EPYC, Intel Xeon).", "r²SCAN+rVV10 force constants in VASP, 4 runs (100 atoms): 1,129 to 1,987 s each on 16 vCPUs (AMD EPYC).", "r²SCAN+rVV10 elastic constants in VASP, 6 runs (97 to 100 atoms): 1,597 to 2,985 s each on 16 vCPUs (AMD EPYC, Intel Xeon).", "HSE06 levels in VASP, 4 runs (100 atoms): 262 to 398 s each on 16 vCPUs (AMD EPYC, Intel Xeon).", "r²SCAN optical spectrum in VASP, 4 runs (100 atoms): 812 to 1,542 s each on 16 vCPUs (AMD EPYC, Intel Xeon).", "r²SCAN response to a field in VASP (again, by damped steps, as the Born charges had missed their sum rule), 2 runs (100 atoms): 1,663 to 4,048 s each on 16 vCPUs (AMD EPYC, Intel Xeon)."]}